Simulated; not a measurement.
{"formula": "TaSb2", "space_group": "C2/m", "property": "surface energy and work function", "of": {"face": "(0 0 1)", "termination": "Sb, with Ta at 1.99 Å beneath it as cut"}, "method": {"name": "r²SCAN on a slab", "program": "dft", "known_error": "In our r²SCAN tests, work functions were 0.2 eV too low on average and up to 0.7 (37 faces of 16 crystals), and five elements' mean surface energies within 21% of measurement; compounds' are untested."}, "notes": ["The surface stress is rough: in our test on one face of a metal, it went from 0.8 to 1.9 N/m with the mesh and the thickness.", "The cut breaks 15.8 Sb–Sb (2.80 to 3.05 Å) and 10.6 Ta–Sb (2.90 Å) bonds per nm², for the two new faces together.", "The slab is bare and stoichiometric. A learned potential (PET-OMat) chose its cut and starting positions, from which r²SCAN relaxed it. A reconstruction may have been missed, and no other thickness was tried.", "The values leave out spin–orbit coupling."], "structure": {"cell": {"a": 10.271, "b": 3.69, "c": 8.356, "beta": 120.48}, "sites": [["Ta", "4i", 0.151, 0, 0.1893], ["Sb", "4i", 0.1483, 0, 0.5347], ["Sb", "4i", 0.4048, 0, 0.11]], "relaxed_in": "r²SCAN", "starting_structure": "a calculated one from the Materials Project", "slab": {"atoms": 12, "thickness_A": 14.4, "surface_cell": {"a": 3.69, "b": 5.46, "gamma": 109.8}}}, "values": {"surface_energy_J_per_m2": 1.31, "work_function_eV": 4.95, "tensile_surface_stress_averaged_over_directions_N_per_m": 3.0, "outer_atoms_move_out_from_slab_middle_A": {"Sb": -0.28}}, "ground_state": {"method": "r²SCAN", "program": "dft", "energy_above_hull_meV_per_atom": 0, "magnetic_order": "none"}, "run_times": {"this_property": ["The learned potential PET-OMat, first guess at the structure, which DFT may not use (6 atoms): 10 s on 4 vCPUs (AMD EPYC).", "The learned potential PET-OMat, screening and relaxations of candidate slabs, 3 runs (at most 112 atoms): from 18 s (1 face) to 76 s (13 faces) on 16 vCPUs, summing to 2.0 min.", "r²SCAN relaxation in a fixed cell, 3 runs (cell with vacuum, 5 steps): from 22 s (12 atoms, 100 k-points) to 33 s (24 atoms, 40 k-points) on 16 vCPUs (AMD EPYC), summing to 83 s.", "r²SCAN single point, 6 runs: from 17 s (12 atoms, 225 k-points, cell with vacuum) to 43 s (18 atoms, 120 k-points, cell with vacuum) on 16 vCPUs (AMD EPYC), summing to 2.8 min.", "Together these used 1.7 vCPU-hours.", "These runs were for 3 cuts of its faces together."]}}